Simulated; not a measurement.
{"formula": "KAgRu2O8", "space_group": "C2/m", "property": "band gap", "method": {"name": "HSE06, without phonons or spin–orbit coupling", "program": "dft", "known_error": "In our one test on a magnet of a 4d or 5d metal HSE06's gap was about 2 eV wider than the measured one, and in 44 magnetic insulators of 3d metals it missed by 0.7 eV on average."}, "notes": ["An atomic sphere holds only a third to three quarters of a 4d or 5d ion's spin.", "Coordinates of k are in the reciprocal axes of the conventional cell.", "The remaining notes are on the crystal's structure and ground state.", "Without a U, r²SCAN can turn an insulating oxide or halide with moments into a metal.", "r²SCAN can give a metal moments that are too large, or that the real one lacks, and can choose the wrong order."], "caution": "Some of these results are doubtful; see the notes after them.", "structure": {"cell": {"a": 10.612, "b": 5.654, "c": 6.705, "beta": 112.4}, "sites": [["K", "2a", 0, 0, 0], ["Ag", "2d", 0, 0.5, 0.5], ["Ru", "4i", 0.213, 0, 0.6873], ["O", "4i", 0.1657, 0, 0.4102], ["O", "4i", 0.3879, 0, 0.7973], ["O", "8j", 0.1368, 0.2464, 0.7502]], "relaxed_in": "r²SCAN", "starting_structure": "a calculated one from the Alexandria database"}, "values": {"band_gap_eV": 0.24, "gap_type": "direct", "valence_top_at": "zone-boundary point k = (0, 0, 0.5)", "conduction_bottom_at": "zone-boundary point k = (0, 0, 0.5)", "least_direct_gap_eV": 0.24, "sizes_of_the_largest_moments_within_atomic_spheres_μB": {"Ru": 0.38, "O": 0.14}}, "ground_state": {"method": "r²SCAN", "program": "dft", "energy_above_hull_meV_per_atom": 32, "band_gap_eV": 0.0, "magnetic_order": "ferromagnetic", "kind_of_order_is_decided_in_this_method": false}, "notes_on_the_results": {"notes": ["Both edges belong to the majority spin.", "HSE06 can hold up moments and open a false gap in a compound of a 4d or 5d metal that is really a metal, as many ruthenates and molybdates are.", "The remaining notes are on the crystal's structure and ground state.", "The magnetic order is undecided, since the lowest states are too close to rank with confidence.", "The ground state leaves out spin–orbit coupling, which is strong on Ru, and can change or remove the moments, and with them the order and any gap."]}, "run_times": {"this_property": ["HSE06 single point with band energies, 3 runs (12 atoms, 100 k-points, spin-polarised): from 43 s (bands at 7 k-points) to 97 s (bands at 5 k-points) on 16 vCPUs, summing to 3.7 min.", "PBEsol+U single point, 4 runs (12 atoms, 16 k-points, spin-polarised): 4 to 11 s each on 4 vCPUs (Intel Xeon), summing to 30 s.", "PBEsol+U search for the lowest filling of the orbitals (12 atoms, 16 k-points, spin-polarised, light settings): 1.9 min on 4 vCPUs (Intel Xeon).", "Together these used 69 vCPU-minutes."]}}